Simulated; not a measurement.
{"formula": "Ca4BiO(PO4)3", "space_group": "P2_1/m", "property": "vacancy", "of": {"defect": "P vacancy", "site": ["P", "2e", 0.0293, 0.25, 0.9032], "charge": 0}, "method": {"name": "r²SCAN supercell, relaxed in a fixed cell", "program": "dft", "known_error": "In 25 pure metals the vacancy's energy was 0.3 eV from the measured one on average and up to 1.1 eV off, and five vacancies other than O's in compounds with a gap were 0.2 to 1.1 eV too low; no alloy or metallic compound was checked, and of magnetic compounds only two oxides, whose O vacancies were 0.3 and 0.9 eV too high."}, "notes": ["It is in a supercell of 126 atoms that repeats every 11.7 Å.", "In the compound the chemical potential of P is at most its element's, and wherever it is lower, the vacancy costs less by as much.", "Only the neutral defect was calculated, though in a crystal with a gap a charged one may cost less.", "An element's sites are numbered in the order in which the structure lists them.", "The values leave out spin–orbit coupling.", "The remaining notes are on the crystal's structure and ground state.", "With spin–orbit coupling a gap in r²SCAN is usually too narrow, so it needn't be nearer the real one than the gap without."], "caution": "The crystal's structure or ground state is in some doubt; see the notes after the results.", "values": {"formation_energy_with_its_atom_put_in_its_element_eV": 12.62, "the_same_with_no_atom_moved_eV": 16.54, "element_as": "black P (space group Cmce; measured enthalpies usually start from red P or else from white P, which lies higher)", "change_of_net_moment_muB": 1.0}, "structure": {"cell": {"a": 9.425, "b": 6.919, "c": 9.451, "beta": 119.77}, "sites": [["Ca", "2e", 0.0004, 0.25, 0.2648], ["Ca", "2e", 0.7553, 0.25, 0.503], ["Ca", "4f", 0.3374, 0.5022, 0.1692], ["Bi", "2e", 0.2165, 0.25, 0.7171], ["P", "2e", 0.0293, 0.25, 0.9032], ["P", "2e", 0.3732, 0.25, 0.4671], ["P", "2e", 0.5987, 0.25, 0.1303], ["O", "2e", 0.122, 0.25, 0.0903], ["O", "2e", 0.4102, 0.25, 0.0406], ["O", "2e", 0.4642, 0.25, 0.3691], ["O", "2e", 0.4966, 0.25, 0.6507], ["O", "2e", 0.6673, 0.25, 0.0132], ["O", "2e", 0.8442, 0.25, 0.8318], ["O", "2e", 0.9963, 0.25, 0.5033], ["O", "4f", 0.0856, 0.0719, 0.843], ["O", "4f", 0.2616, 0.0706, 0.4164], ["O", "4f", 0.3426, 0.5718, 0.7563]], "relaxed_in": "r²SCAN", "starting_structure": "a guess, made by putting other elements into another crystal's structure, and relaxing or resizing it with learned potentials"}, "ground_state": {"method": "r²SCAN", "program": "dft", "energy_above_hull_meV_per_atom": 1, "magnetic_order": "none"}, "notes_on_the_results": {"notes": ["Of the sites that DFT relaxed, the cheapest is P1.", "Relaxing moves the nearest atoms: 4 O by between 0.60 Å inwards and 0.30 Å outwards. That counts only the distance from the site, and the whole move is up to 1.47 Å. The distances that shorten by 0.4 Å or more, to under 3.6 Å, are 1 Ca–O from 2.85 to 2.36 Å, 2 O–O from 2.54 to 1.35 Å, 1 Ca–O from 3.37 to 2.95 Å, 1 Ca–O from 4.48 to 3.04 Å, 1 Ca–O from 4.03 to 3.33 Å, 1 Bi–O from 4.15 to 3.44 Å and 4 more, which may include new bonds.", "The crystal's gap in r²SCAN is 4.52 eV, and the vacancy leaves 1.0 empty states in it, about 0.9 eV above the valence band. Its filled levels lie up to about 0.3 eV above the valence band.", "A learned potential (PET-OMat) gave DFT its first guess. It also pushed the atoms around this vacancy to look for other minima, and the lowest that it reached in that way led DFT to a higher form. Nine further starting structures for DFT, on one of the sites, had a new bond or two between the vacancy's anions, or one anion moved into the empty site. One of the first kind gave the lowest form. Such a starting structure might lower another site too. Also relaxed: P1 from its first guess, 0.03 eV higher (its largest move is O's 1.43 Å, its shortest new contact is O–O at 1.34 Å and its highest filled level lies about 0.4 eV above the valence band); P1 from a pushed guess, 0.08 eV higher (its largest move is O's 1.43 Å, its shortest new contact is O–O at 1.34 Å and its highest filled level lies about 0.3 eV above the valence band); P1 from a starting structure with bonded anions, 0.39 eV higher (its largest move is O's 1.54 Å, its shortest new contact is O–O at 1.39 Å and its highest filled level lies about 0.7 eV above the valence band); P1 from a starting structure with bonded anions, 0.55 eV higher; P1 from the undistorted crystal, 0.67 eV higher; P1 from a starting structure with an anion in the empty site, 0.76 eV higher. Further sites were relaxed only with that potential, which puts P3 and P2 higher, though it can misrank them.", "The remaining notes are on the crystal's structure and ground state.", "The ground state's band edges weren't searched for again with spin–orbit coupling, so its gap with that may be too wide.", "Without spin–orbit coupling, a wide gap in r²SCAN of an oxide of Bi is typically within about 10% of the measured edge of absorption."]}, "run_times": {"this_property": ["The learned potential PET-OMat, relaxations of a supercell with a vacancy (125 atoms, 3 defect positions): 7.0 min on 16 vCPUs (AMD EPYC).", "r²SCAN relaxation in a fixed cell, 25 runs (4 k-points): from 46 s (126 atoms, 7 steps) to 5.7 min (125 atoms, spin-polarised, 16 steps) on 16 vCPUs, summing to 62 min.", "r²SCAN single point, 29 runs: from 19 s (42 atoms, 36 k-points) to 4.2 min (125 atoms, 12 k-points, spin-polarised) on 16 vCPUs, summing to 35 min.", "r²SCAN single point (42 atoms, 12 k-points): 40 s on 4 vCPUs (Intel Xeon).", "Together these used 28 vCPU-hours.", "Its runs, timed or not, include those on the perfect crystal, but not any shared ones behind its element's energy."]}}